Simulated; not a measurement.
{"formula": "Cd2Sn2SbAs3", "space_group": "C2", "property": "surface energy and work function", "of": {"face": "(1 0 0)", "termination": "half a plane of As, with CdSn at 1.47 Å beneath it as cut"}, "method": {"name": "r²SCAN+rVV10 on a slab", "program": "dft", "known_error": "In our r²SCAN tests, work functions were 0.2 eV too low on average and up to 0.7 (37 faces of 16 crystals), and five elements' mean surface energies within 21% of measurement; compounds' are untested."}, "notes": ["The surface stress is rough: in our test on one face of a metal, it went from 0.8 to 1.9 N/m with the mesh and the thickness.", "The cut leaves half of one plane on each side, and a face that ends in a whole plane can have very different values.", "The slab is bare and stoichiometric. A learned potential (PET-OMat) chose its cut and starting positions, from which r²SCAN+rVV10 relaxed it. A reconstruction may have been missed, and no other thickness was tried.", "The values leave out spin–orbit coupling."], "caution": "Some of these results are doubtful; see the notes after them.", "structure": {"cell": {"a": 13.642, "b": 6.202, "c": 6.239, "beta": 116.67}, "sites": [["Cd", "4c", 0.1316, 0, 0.8689], ["Sn", "4c", 0.1278, 0.4765, 0.3875], ["Sb", "2a", 0, 0.7406, 0], ["As", "2b", 0, 0.2362, 0.5], ["As", "4c", 0.2498, 0.7349, 0.7432]], "relaxed_in": "r²SCAN+rVV10", "starting_structure": "a calculated one from the Open Quantum Materials Database", "slab": {"atoms": 48, "thickness_A": 18.3, "surface_cell": {"a": 6.2, "b": 12.48, "gamma": 90.0}}}, "values": {"surface_energy_J_per_m2": 0.72, "work_function_eV": null, "tensile_surface_stress_averaged_over_directions_N_per_m": 0.9, "outer_atoms_move_out_from_slab_middle_A": {"As": 0.07}}, "ground_state": {"method": "r²SCAN+rVV10", "program": "dft", "energy_above_hull_meV_per_atom": 11, "magnetic_order": "none"}, "notes_on_the_results": {"notes": ["The crystal has next to no gap, but the slab has one of 0.84 eV, and its Fermi level is taken at the middle of that. So its levels are unreliable, and aren't given as values.", "Relaxing forms new As–As bonds of 2.48 Å.", "It moves Sn atoms by up to 1.3 Å, so the values are of a face that has rearranged, and may no longer end as it was cut.", "The cut breaks 5.2 Cd–As (2.66 Å) and 5.2 Sn–As (2.63 to 2.64 Å) bonds per nm², for the two new faces together.", "Another cut of this face gives 0.79 J/m², as the mean of its two sides.", "Another cut of this face gives 0.66 J/m², as the mean of its two sides.", "The remaining notes are on the crystal's structure and ground state.", "The ground state's bands, in r²SCAN+rVV10, touch or overlap only slightly, and that functional can close a real gap."]}, "run_times": {"this_property": ["The learned potential PET-OMat, first guess at the structure, which DFT may not use (8 atoms): 11 s on 4 vCPUs (AMD EPYC).", "The learned potential PET-OMat, screening and relaxations of candidate slabs, 3 runs (at most 112 atoms): from 52 s (1 face) to 3.7 min (15 faces) on 16 vCPUs, summing to 5.5 min.", "r²SCAN+rVV10 relaxation in a fixed cell, 7 runs (cell with vacuum): from 1.7 min (24 atoms, 30 k-points, 6 steps) to 7.4 min (48 atoms, 18 k-points, 16 steps) on 16 vCPUs (AMD EPYC), summing to 27 min.", "r²SCAN+rVV10 single point, 14 runs: from 51 s (8 atoms, 864 k-points) to 4.2 min (48 atoms, 45 k-points, cell with vacuum) on 16 vCPUs (AMD EPYC), summing to 30 min.", "r²SCAN+rVV10 single point with band energies, 4 runs (cell with vacuum): from 2.4 min (24 atoms, 56 k-points, bands at 20 k-points) to 6.2 min (48 atoms, 45 k-points, bands at 17 k-points) on 16 vCPUs (AMD EPYC), summing to 17 min.", "Together these used 21 vCPU-hours.", "These runs were for 7 cuts of its faces together."]}}